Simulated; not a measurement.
{"material": "amorphous Sn₆₀Zn₄₀ oxide", "family": "amorphous oxide semiconductors", "design": {"base": "Sn", "second": "Zn", "second_percent": 40, "third": null, "third_percent": 0, "fourth": null, "fourth_percent": 0}, "nominal_atomic_percent": {"O": 61.54, "Sn": 23.08, "Zn": 15.38}, "method": "One cell of this glass, which learned potentials quenched from the melt and DFT then relaxed. One cell's values scatter about the glass's. Springs kept the hot anions from pairing. So fast a quench leaves more disorder than a real glass has, and the composition may really crystallise or unmix. VASP then calculated the cells in r²SCAN+rVV10 at one k-point, without spin. A cell counts as relaxed if no force is over 0.15 eV/Å. A learned potential proposes how the ions follow a strain or a field, and directions in which it slides are pinned. That can leave one cell's modulus a fifth too high. The moduli are Voigt's averages, an upper bound. Neighbours are counted within 1.32 times the cation's usual distance to its three nearest anions, and their means are over the cations. The mean bond length averages each kind of bond's median. The formation energy is from the elements' crystals and molecules, whose runs had their own cutoff and k-meshes, with no correction. The electrons' responses are plain r²SCAN's. The spectrum is of independent electrons on a finer mesh, with the empty bands raised by HSE06's shift. Tauc's line is fitted where α is 30,000 to 200,000 per cm, and no gap is given where it ends well below the cells' lowest transitions. The index is at 633 nm, from ε∞ in a finite field, with that spectrum's dispersion.", "check_against_measurements": {"summary": "Against measurements on dense films and bulk glasses of oxides and oxynitrides, this method's mean error, and its root-mean-square error in a change, were: density 1% low and 5% (45 cases); Young's modulus 18% low and 21% (29 cases); index 1% high and 3% (34 cases); dielectric constant κ 3% low and 37% (76 cases); Tauc gap 13% low and 23% (31 cases, and 1 with no value). Over amorphous materials of all sorts, they were 1% high and 2% for 50 bond lengths, and 1% high and 13% for 53 coordination numbers. No formation energy or thermal conductivity was compared.", "properties": {"density": {"bar": "met", "least_change_taken_as_resolved": "12%"}, "Young's modulus": {"bar": "missed, with an error in a change of 21% (23% among films), against a bar of 11% and 64% for predicting no change", "least_change_taken_as_resolved": "26%"}, "refractive index": {"bar": "missed, with an error in a change of 4.1% among films, against a bar of 3.5% and 19% for predicting no change", "least_change_taken_as_resolved": "7%"}, "dielectric constant κ": {"bar": "missed, with an error in a change of 37% (45% among films), against a bar of 15% and 90% for predicting no change", "least_change_taken_as_resolved": "57%"}, "mean bond length": {"bar": "missed, with an error in a change of 2.7% among films, against a bar of 2% and 22% for predicting no change", "least_change_taken_as_resolved": "4%"}, "mean coordination number": {"bar": "missed, with an error in a change of 13% (15% among films), against a bar of 10% and 69% for predicting no change", "least_change_taken_as_resolved": "17%"}}}, "atoms_in_the_cell": {"O": 62, "Sn": 23, "Zn": 16}, "density_g_per_cm3": 6.458, "youngs_modulus_gpa": 118.726, "mean_coordination": 5.308, "mean_bond_length_angstrom": 2.046, "formation_energy_ev_per_atom": -1.701, "bulk_modulus_gpa": 119.938, "shear_modulus_gpa": 44.466, "failures": [], "structure_from_the_learned_potential": {"cubic_cell_side_angstrom": 10.715, "positions_angstrom": {"O": [[9.178, 5.677, 0.391], [1.102, 9.865, 2.051], [1.666, 6.829, 1.247], [1.103, 5.849, 9.625], [2.876, 4.678, 2.222], [3.395, 4.745, 7.901], [4.696, 7.74, 0.959], [6.619, 8.159, 9.86], [6.871, 6.323, 2.26], [8.602, 3.483, 2.319], [7.037, 0.022, 10.039], [3.153, 1.782, 1.94], [1.031, 8.656, 10.22], [4.227, 6.658, 3.294], [2.412, 10.238, 6.434], [7.745, 1.582, 7.7], [8.354, 4.84, 8.594], [0.438, 3.842, 1.092], [7.176, 9.501, 1.617], [6.385, 6.497, 7.983], [10.585, 0.579, 7.499], [5.951, 9.82, 7.441], [0.568, 3.935, 3.899], [2.82, 8.859, 3.861], [3.245, 4.519, 5.026], [5.747, 3.852, 7.358], [8.514, 8.894, 4.134], [8.621, 9.257, 7.169], [5.7, 3.977, 2.292], [9.91, 1.542, 4.998], [2.029, 0.513, 9.28], [4.757, 10.453, 3.292], [9.59, 10.491, 9.909], [4.255, 2.232, 4.548], [5.857, 8.03, 5.211], [9.493, 0.595, 2.428], [9.664, 8.113, 1.772], [0.706, 5.401, 6.916], [9.099, 5.723, 3.664], [0.872, 8.22, 7.513], [6.356, 5.331, 5.072], [5.546, 2.469, 9.916], [6.55, 1.371, 1.783], [4.587, 10.588, 9.591], [3.842, 5.48, 10.624], [8.395, 2.242, 10.617], [7.037, 2.835, 4.434], [3.42, 7.805, 8.994], [3.208, 7.177, 6.331], [1.975, 2.446, 6.681], [3.54, 9.937, 0.96], [6.99, 0.448, 5.098], [2.894, 3.096, 9.974], [1.706, 1.356, 3.996], [0.918, 6.93, 4.478], [9.244, 7.607, 9.333], [8.939, 6.397, 6.232], [0.341, 9.752, 4.971], [4.428, 1.571, 7.452], [6.293, 5.032, 10.54], [8.911, 3.86, 6.162], [10.588, 2.99, 9.043]], "Sn": [[8.192, 1.973, 5.816], [10.523, 7.198, 0.191], [6.006, 0.977, 8.532], [0.954, 0.886, 5.822], [1.833, 8.485, 5.559], [7.344, 5.166, 6.8], [10.206, 9.536, 3.153], [5.624, 9.505, 0.371], [10.423, 5.408, 5.145], [4.822, 4.216, 9.25], [2.632, 3.168, 3.522], [8.223, 0.494, 0.931], [2.746, 10.664, 2.8], [3.912, 3.206, 6.391], [2.066, 4.617, 0.333], [5.831, 1.38, 3.63], [2.853, 8.165, 0.217], [7.241, 9.275, 5.769], [7.611, 6.337, 9.732], [0.539, 9.985, 8.83], [7.316, 4.647, 3.416], [5.023, 5.775, 1.616], [2.199, 6.417, 7.94]], "Zn": [[10.03, 4.886, 2.234], [5.283, 8.105, 8.169], [4.56, 6.142, 5.176], [9.714, 7.679, 7.327], [9.297, 1.529, 8.895], [8.081, 9.344, 9.025], [10.122, 4.419, 7.909], [4.756, 8.559, 3.777], [9.6, 3.729, 10.617], [3.391, 1.251, 0.012], [2.283, 6.522, 3.156], [7.839, 7.879, 2.627], [6.727, 3.077, 0.757], [3.456, 10.63, 7.937], [9.984, 2.371, 3.223], [1.641, 2.384, 8.601]]}}, "structure_relaxed_by_dft": {"cubic_cell_side_angstrom": 10.703, "positions_angstrom": {"O": [[9.177, 5.665, 0.401], [1.093, 9.873, 2.045], [1.666, 6.818, 1.246], [1.104, 5.839, 9.612], [2.887, 4.674, 2.208], [3.403, 4.748, 7.878], [4.693, 7.72, 0.94], [6.618, 8.146, 9.852], [6.859, 6.304, 2.24], [8.6, 3.484, 2.314], [7.024, 0.023, 10.023], [3.157, 1.789, 1.935], [1.033, 8.648, 10.213], [4.217, 6.664, 3.284], [2.412, 10.229, 6.42], [7.735, 1.578, 7.689], [8.337, 4.843, 8.589], [0.449, 3.831, 1.108], [7.187, 9.478, 1.615], [6.323, 6.441, 8.005], [10.571, 0.583, 7.491], [5.945, 9.806, 7.428], [0.572, 3.947, 3.896], [2.809, 8.859, 3.86], [3.245, 4.52, 5.012], [5.751, 3.823, 7.33], [8.498, 8.886, 4.132], [8.615, 9.243, 7.166], [5.678, 3.963, 2.301], [9.905, 1.545, 4.989], [2.024, 0.512, 9.271], [4.758, 10.441, 3.285], [9.584, 10.482, 9.912], [4.259, 2.231, 4.544], [5.84, 8.014, 5.219], [9.473, 0.6, 2.438], [9.664, 8.093, 1.779], [0.703, 5.399, 6.907], [9.075, 5.734, 3.663], [0.873, 8.214, 7.51], [6.355, 5.33, 5.062], [5.532, 2.474, 9.891], [6.54, 1.362, 1.776], [4.578, 10.563, 9.58], [3.848, 5.469, 10.601], [8.379, 2.237, 10.605], [7.034, 2.835, 4.43], [3.411, 7.795, 8.978], [3.2, 7.172, 6.316], [1.966, 2.455, 6.663], [3.533, 9.924, 0.965], [6.995, 0.443, 5.084], [2.89, 3.091, 9.95], [1.708, 1.36, 3.988], [0.903, 6.932, 4.476], [9.236, 7.596, 9.329], [8.904, 6.406, 6.226], [0.333, 9.748, 4.969], [4.415, 1.56, 7.436], [6.296, 5.012, 10.54], [8.915, 3.858, 6.162], [10.579, 2.996, 9.045]], "Sn": [[8.191, 1.972, 5.808], [10.52, 7.188, 0.196], [5.994, 0.978, 8.521], [0.955, 0.888, 5.813], [1.821, 8.48, 5.555], [7.33, 5.158, 6.795], [10.191, 9.53, 3.15], [5.623, 9.491, 0.382], [10.399, 5.405, 5.142], [4.844, 4.236, 9.22], [2.636, 3.171, 3.514], [8.218, 0.49, 0.925], [2.745, 10.656, 2.792], [3.906, 3.202, 6.379], [2.068, 4.602, 0.322], [5.831, 1.38, 3.625], [2.852, 8.157, 0.213], [7.234, 9.259, 5.763], [7.601, 6.33, 9.744], [0.535, 9.976, 8.827], [7.305, 4.638, 3.404], [5.001, 5.76, 1.619], [2.196, 6.411, 7.925]], "Zn": [[10.024, 4.898, 2.235], [5.272, 8.087, 8.146], [4.564, 6.152, 5.167], [9.709, 7.661, 7.333], [9.288, 1.537, 8.884], [8.071, 9.337, 9.017], [10.11, 4.426, 7.919], [4.749, 8.559, 3.777], [9.593, 3.707, 10.633], [3.392, 1.26, 0.006], [2.268, 6.513, 3.159], [7.844, 7.839, 2.638], [6.701, 3.072, 0.747], [3.453, 10.598, 7.929], [9.994, 2.375, 3.207], [1.639, 2.38, 8.589]]}}, "run_times": ["melt and quench on the learned potential PET-MAD-S 1.6 (with VASP's single points, to correct its pressure), 6 runs (99 to 101 atoms): 3,324 to 4,119 s each on 16 vCPUs (AMD EPYC).", "r²SCAN+rVV10 relaxation in VASP, 6 runs (99 to 101 atoms): 635 to 1,313 s each on 16 vCPUs (AMD EPYC, Intel Xeon).", "r²SCAN response to a field in VASP, 4 runs (99 to 101 atoms): 1,881 to 3,134 s each on 16 vCPUs (AMD EPYC).", "r²SCAN+rVV10 force constants in VASP, 4 runs (99 to 101 atoms): 1,246 to 2,070 s each on 16 vCPUs (AMD EPYC, Intel Xeon).", "r²SCAN+rVV10 elastic constants in VASP, 6 runs (99 to 101 atoms): 2,087 to 3,392 s each on 16 vCPUs (AMD EPYC, Intel Xeon).", "HSE06 levels in VASP, 4 runs (99 to 101 atoms): 246 to 290 s each on 16 vCPUs (AMD EPYC).", "r²SCAN optical spectrum in VASP, 4 runs (99 to 101 atoms): 1,134 to 2,842 s each on 16 vCPUs (AMD EPYC)."]}